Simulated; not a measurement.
{"formula": "NiPd4Pt", "space_group": "C2/m", "property": "plasma frequency and Fermi velocity", "method": {"name": "r²SCAN", "program": "The DFT code and BoltzTraP2 26.3.1", "known_error": "In our tests on 28 metals, its plasma frequencies missed the measured ones by 13% in the median and were mostly too high, most of all in the magnets Fe and FeSn, at 1.7 and 2.6 times the measured."}, "notes": ["BoltzTraP2 interpolated the bands from 5096 irreducible k-points. The sums over the Fermi surface are at 300 K, without spin–orbit coupling. The plasma frequency is Drude's, unscreened. All electrons are taken to have one mean free path λ, which isn't calculated. Correlations that make electrons heavier are left out.", "These are the figures of the magnetic order that is given, and can change much with that order.", "The remaining notes are on the crystal's structure and ground state.", "r²SCAN can give a metal moments that are too large, or that the real one lacks, and can choose the wrong order."], "structure": {"cell": {"a": 14.082, "b": 2.753, "c": 4.733, "beta": 108.73}, "sites": [["Ni", "2a", 0, 0, 0], ["Pd", "4i", 0.1661, 0, 0.5014], ["Pd", "4i", 0.3392, 0, -0.002], ["Pt", "2d", 0, 0.5, 0.5]], "relaxed_in": "r²SCAN", "starting_structure": "a calculated one from the Alexandria database"}, "values": {"plasma_frequency_eV": 5.71, "rms_fermi_velocity_1e5_m_per_s": 4.13, "resistivity_times_mean_free_path_1e-16_ohm_m2": 7.99, "lowest_plasma_frequency_eV": 4.86, "highest_plasma_frequency_eV": 6.52, "resistivity_times_mean_free_path_along_best_axis_1e-16_ohm_m2": 6.1, "resistivity_times_mean_free_path_along_worst_axis_1e-16_ohm_m2": 10.7, "spin_polarisation_of_current_percent": 16}, "ground_state": {"method": "r²SCAN", "program": "dft", "energy_above_hull_meV_per_atom": 19, "magnetic_order": "ferromagnetic"}, "notes_on_the_results": {"notes": ["The plasma frequency is 6.52 eV along b, 5.63 at 13° from [10−1] and 4.86 at 29° from the normal to the ab plane, with a root mean square of 5.71.", "The resistivity times λ is 6.10 × 10⁻¹⁶ Ω m² along b, 8.49 at 18° from [10−1] and 10.7 at 34° from the normal to the ab plane, with a harmonic mean of 7.99.", "The mean plasma frequency is 4.35 eV for the majority spin and 3.69 eV for the minority spin, which add in squares. In these sums the two spins have 0.24 and 0.82 states per eV and atom, with root-mean-square velocities of 6.65 and 3.04 × 10⁵ m/s. With one relaxation time, the current's spin polarisation is 16%, in favour of the majority spin."]}, "run_times": {"this_property": ["r²SCAN single point with band energies, 19 runs (6 atoms, 1,296 k-points, spin-polarised): from 25 s (bands at 449 k-points) to 67 s (bands at 566 k-points) on 16 vCPUs (AMD EPYC), summing to 13 min.", "BoltzTraP2, band interpolation and Boltzmann transport, 3 runs (6 atoms): from 41 s (24 bands, 614 irreducible k-points) to 56 s (23 bands, 1,796 irreducible k-points) on 4 vCPUs (Intel Xeon), summing to 2.5 min.", "BoltzTraP2, band interpolation and Boltzmann transport (6 atoms, 24 bands, 5,096 irreducible k-points): 3.5 min on 32 vCPUs (AMD EPYC).", "Together these used 5.4 vCPU-hours."]}}